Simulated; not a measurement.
{"material": "amorphous C₅₃Si₃₈H₉ at 2.538 g/cm³", "nominal_atomic_percent": {"C": 53.0, "H": 9.0, "Si": 38.0}, "how_its_cells_were_made": "Learned potentials (NEPs) cooled 6 melts of about 109 atoms (starting temperature 3800 to 4000 K) at 8.8 to 530 K/ps, at the stated density. Of several coolings of each, the amorphous one of lowest energy was annealed by the learned potential PET-MAD. The amorphous ones were 6 from the NEP fitted to PBEsol. VASP, in r²SCAN+rVV10 without spin, then relaxed each glass's atoms at 0 K. Springs hindered gas molecules from forming while it was hot. The density is an input. So fast a quench leaves far more dangling bonds than a real film has, and the composition may really crystallise or unmix.", "cell": "Number 3 of 6. One cell's values scatter about the glass's.", "atoms_in_the_cell": {"C": 58, "H": 10, "Si": 41}, "structure": {"method": "A learned potential's quench, last relaxed in r²SCAN+rVV10 by our DFT code.", "cubic_cell_side_angstrom": 10.673, "positions_angstrom": {"C": [[9.74, 7.18, 2.53], [3.1, 9.51, 6.89], [7.19, 8.46, 1.28], [4.66, 3.42, 5.97], [4.13, 0.91, 1.42], [4.79, 9.98, 4.27], [0.09, 2.8, 6.67], [3.56, 6.32, 5.09], [3.16, 7.33, 1.4], [6.85, 6.32, 7.71], [7.45, 0.71, 0.05], [8.18, 9.55, 1.57], [6.4, 1.46, 8.16], [3.94, 5.63, 8.52], [4.75, 6.96, 5.68], [8.86, 0.49, 6.85], [5.77, 3.28, 9.99], [2.96, 1.62, 6.6], [1.2, 8.77, 9.36], [4.03, 2.57, 6.91], [0.32, 8.05, 10.57], [2.31, 1.92, 10.43], [0.69, 10.1, 8.51], [2.31, 4.87, 0.39], [10.52, 0.46, 9.23], [8.13, 0.34, 1.16], [4.46, 6.75, 0.92], [0.17, 8.78, 5.48], [7.07, 5.56, 2.64], [1.68, 0.72, 4.38], [3.26, 1.16, 9.42], [10.22, 5.33, 4.78], [7.36, 8.25, 4.21], [1.22, 7.6, 8.31], [5.73, 3.08, 3.22], [4.95, 9.24, 9.73], [0.48, 9.98, 2.24], [4.54, 4.13, 2.91], [10.33, 3.14, 10.33], [2.96, 1.96, 1.24], [8.24, 7.7, 5.17], [6.54, 0.96, 5.16], [0.29, 0.8, 1.74], [1.5, 3.53, 3.12], [2.31, 6.45, 6.06], [2.04, 3.76, 4.58], [9.07, 3.4, 2.26], [9.16, 0.43, 3.87], [6.32, 9.15, 6.82], [9.03, 5.74, 9.74], [7.98, 3.27, 5.07], [0.82, 4.03, 7.1], [6.05, 0.18, 3.91], [8.96, 8.2, 8.17], [9.12, 2.9, 9.2], [1.38, 4.47, 8.26], [10.54, 5.93, 1.87], [5.38, 4.28, 0.12]], "H": [[1.51, 9.65, 2.05], [2.19, 8.98, 9.77], [3.74, 0.05, 1.99], [9.56, 0.03, 9.56], [4.01, 4.58, 8.18], [7.11, 5.35, 7.27], [3.2, 8.31, 1.88], [6.99, 10.55, 10.19], [4.31, 9.58, 3.37], [3.28, 6.74, 4.11]], "Si": [[3.8, 4.39, 4.64], [2.95, 3.76, 1.86], [10.18, 7.22, 9.14], [4.83, 2.23, 8.61], [1.18, 5.08, 5.57], [2.27, 6.09, 7.95], [5.65, 8.52, 5.16], [5.06, 6.62, 7.47], [8.39, 1.37, 5.22], [10.54, 4.48, 3.06], [0.2, 10.22, 4.12], [5.82, 7.99, 0.12], [4.74, 8.88, 7.89], [9.33, 4.11, 5.95], [7.67, 7.81, 6.94], [7.57, 3.93, 3.24], [10.04, 8.73, 1.45], [9.08, 4.53, 8.36], [4.33, 0.06, 10.38], [6.15, 2.77, 5.18], [3.98, 5.42, 10.35], [5.54, 1.41, 2.56], [9.28, 1.44, 2.24], [1.62, 1.68, 2.69], [1.48, 3.66, 9.92], [0.49, 1.4, 10.67], [7.55, 6.9, 9.35], [7.74, 9.92, 3.41], [1.7, 8.19, 6.53], [2.4, 0.27, 7.94], [9.56, 4.61, 0.68], [5.52, 5.3, 1.78], [1.57, 2.21, 5.54], [9.9, 7.22, 4.51], [9.81, 1.67, 7.94], [7.3, 2.18, 9.6], [7.78, 7.17, 2.52], [6.92, 0.25, 6.92], [9.95, 9.56, 7.16], [1.48, 6.56, 0.94], [3.3, 0.06, 5.39]]}}, "density": {"method": "It's an input.", "g_per_cm3": 2.54}, "pressure": {"method": "The static pressure at that density, in r²SCAN+rVV10 by our DFT code.", "known_error": "It was within 1.5 GPa of VASP's in 19 films. It depends on the quench, and isn't a prediction of a deposited film's stress.", "gpa": -5.8}, "thermal_conductivity": {"method": "Calculated by the harmonic theory of Allen and Feldman, in r²SCAN+rVV10 without spin, by our plane-wave PAW DFT code. That relaxed the cell's atoms again at its volume, to 0.003 eV/Å, and found its force constants by perturbation theory, at 500 eV and the k-point (¼, ¼, ¼). They were interpolated to 4×4×4 wavevectors. The long-ranged forces of the Born charges are left out in this cell, where the filled and empty levels at that k-point, which may be a defect's, lie within 0.5 eV, and the levels there are smeared by 0.05 eV. A mode's diffusivity sums its couplings to the others by the heat flux, and we gave that sum's delta function a Gaussian's standard deviation of 1.8 meV, which is four spacings of the lower half of the modes. The modes have Bose–Einstein statistics, and the structure is frozen at every temperature. Anharmonicity, the long free paths of sound waves, any electrons' heat and a film's interfaces are left out.", "known_error": "It failed its check, and can read far too low. For 17 films of silicon nitride, silicon and carbon at room temperature, it gave a median 0.7 of the measured value, and 0.4 to 1.0 for eight in ten. It told them apart no better than one constant does. Hydrogenated silicon came out at a third of the measured value, and a bulk diamond-like carbon at under a tenth. Three carbon films read 0.8 to 1.5 at room temperature, and 0.4 to 0.9 at 100 K.", "cautions": ["Some of these results are doubtful; see the notes after them."], "at_300_k_w_per_m_k": 1.14, "along_x_y_and_z_at_300_k_w_per_m_k": [1.12, 1.14, 1.16], "by_temperature_w_per_m_k": {"100 K": 0.47, "150 K": 0.737, "200 K": 0.924, "250 K": 1.05, "300 K": 1.14, "400 K": 1.24, "500 K": 1.3, "600 K": 1.33}, "notes_on_the_results": {"cautions": ["In this cell, halving or doubling the Gaussian changes the value at 100 K by 20%."]}}, "run_times": ["r²SCAN+rVV10 relaxation, perturbation theory and Allen–Feldman sums in our DFT code (109 atoms): 639 s on 16 vCPUs (AMD EPYC)."]}